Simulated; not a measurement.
{"formula": "RuIn3", "space_group": "P4_2/mnm", "property": "point defect", "of": {"defect": "In vacancy", "site": ["In", "4c", 0, 0.5, 0]}, "method": {"name": "HSE06 supercell at one k-point, with the atoms held where r²SCAN left them after a search in PBEsol, and corrected for its size", "program": "VASP 6.6.1, with our DFT code for the band gap and the permittivities, and pydefect 0.10.1 for the correction", "known_error": "This sort of defect wasn't checked systematically, but donors' levels deeper than 0.1 eV were 0.3 eV from measured ones on average, and anion vacancies' 0.5 eV."}, "notes": ["The remaining notes are on the crystal's structure and ground state.", "In an intermetallic compound, boride, carbide or silicide of a transition metal, the gap in r²SCAN can be too wide as well as too narrow."], "caution": "Some of these results are doubtful; see the notes after them.", "values": {"host_band_gap_eV": 0.56}, "structure": {"cell": {"a": 7.023, "c": 7.298}, "sites": [["Ru", "4f", 0.1561, 0.1561, 0], ["In", "4c", 0, 0.5, 0], ["In", "8j", 0.3449, 0.3449, 0.2636]], "relaxed_in": "r²SCAN", "starting_structure": "a calculated one from the Materials Project"}, "ground_state": {"method": "r²SCAN", "program": "our DFT code", "energy_above_hull_meV_per_atom": 0, "magnetic_order": "none"}, "notes_on_the_results": {"notes": ["Charges from +3 to −3 were calculated, in a supercell of 48 atoms whose images lie 9.9 Å apart. There, at one mean-value k-point, away from Γ, VASP relaxed 21 defect structures with PBEsol, and then, with r²SCAN, the best at each charge that the defect held. A relaxation stops, often at its first step in the second functional, once it is predicted to gain under 4 meV more in the first or 8 meV in the second, and that gain is counted. One that runs out of steps may have up to 50 meV left. The size correction (after Kumagai and Oba) uses a static permittivity of 35 to 39 by axis. Of two sites it is on the one that is lowest at a charge of +1, by 0.42 eV in PBEsol. Its other charges were started only there, and on another site its levels may differ.", "VASP then ran HSE06 on four of the defect's structures and on the perfect cell, with the atoms held. Those are the states that were stable in r²SCAN or might become so, and the hybrid hasn't tested any other charge. The valence-band top is the perfect cell's highest level, moved by r²SCAN's step from its k-point to the true top, and the gap of 0.6 eV is HSE06's by our DFT code.", "As the Fermi level rises through the gap, the defect's charge seems to go from +1 to −1, then −3. (+1/−1) isn't settled: at a charge of 0, not every starting structure settled in the search for a distortion that traps its hole. Whatever that state's energy, the charges +1 and −1 cross 0.26 eV above the valence-band top and 0.31 eV below the conduction-band bottom, so the acceptor level is at least that deep. The charge of +1 may not be stable at all, since the state at a charge of 0 may lie lower. (−1/−3) isn't settled: at a charge of −2, its hole might trap itself in so polar a crystal, and no distortion that would trap it was calculated. Whatever that state's energy, the charges −1 and −3 cross 0.49 eV above the valence-band top and 0.07 eV below the conduction-band bottom. The charge of −1 may not be stable at all, since the state at a charge of −2 may lie lower.", "Counting from the valence-band top, the study from r²SCAN's energies, in the same gap, has (+3/+1) unsettled at 0.04 eV; (+1/−1) unsettled at 0.06 eV; (−1/−3) unsettled at 0.45 eV. Not all of that study's levels are settled.", "At a charge of +1, its 2 nearest Ru (at first 2.65 Å away) move about 0.1 Å outwards, and its 4 nearest In (at first 3.17 Å away) move about 0.05 Å inwards. At a charge of −1, its 2 nearest Ru (at first 2.65 Å away) move about 0.1 Å outwards, and its 4 nearest In (at first 3.17 Å away) move about 0.1 Å inwards. At a charge of −3, its 2 nearest Ru (at first 2.65 Å away) move about 0.15 Å outwards, and its 4 nearest In (at first 3.17 Å away) move about 0.25 Å inwards.", "This method has missed carriers that trap themselves on low-spin Co in its oxides, so it may miss one on Ru here, and a level near a band edge may in truth be deeper. Not every starting structure settled in the search for a distortion that traps a hole at a charge of −1, so a lower state at a charge of 0 may have been missed.", "The study in r²SCAN has these doubts, which the hybrid hasn't tested. A separate search, for the crystal's doping limits, found this defect lower, with a formation energy at the valence-band top of 1.98 eV at a charge of +2, though perhaps on another site. So a stable charge or a level may be missing or wrong here."]}, "run_times": {"this_property": ["Our DFT code, r²SCAN single point (16 atoms, 36 k-points): 10 s on 4 vCPUs (AMD EPYC).", "Our DFT code, HSE06 single point with band energies (16 atoms, 54 k-points, bands at 7 k-points): 4.2 min on 16 vCPUs (AMD EPYC).", "Our DFT code, r²SCAN single point with band energies (16 atoms, 54 k-points, bands at 4 k-points): 9 s on 4 vCPUs (AMD EPYC).", "Our DFT code, r²SCAN DFPT Γ-point phonons, permittivity and Born charges with their ground state (16 atoms, 108 k-points, 108-point k-mesh for the density and further k-points of its own for the field's response): 2.0 min on 16 vCPUs (AMD EPYC).", "pydefect, finite-size charge corrections, 28 runs: 2 to 3 s each on 4 vCPUs, summing to 61 s.", "Its runs, timed or not, include those on the perfect crystal, and the semilocal search for the defect's structures."]}}